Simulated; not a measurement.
{"title": "The residual resistivity of Al3Ta (D022) with a long-range order of 0.00", "composition, at.%": {"Ta": 25.0, "Al": 75.0}, "the perfect crystal": "Al3Ta (D022), I4/mmm (139)", "series": ["The residual resistivity of Al3Ta (D022) as it loses its order", "The residual resistivity of aluminides with a long-range order of about 0"], "method": "The Kubo–Greenwood formula, summed by our own script on the levels and velocities of plane-wave PAW DFT in VASP 6.6.1, in r²SCAN, PBEsol and LDA, all on structures that PBEsol relaxed at 400 eV on 2×2×2 k-points. Each method has one self-consistent run on each cell, on 8 other inequivalent k-points, at 400 eV, with a Gaussian smearing of 0.1 eV and the PBE PAW datasets Al and Ta. The runs have no spin, and no moments were tried. A periodic cell conducts perfectly by itself, so each one's conductivity, as a mean over directions, was summed with an added scattering rate η of 0.1 to 0.5 eV (a Lorentzian's half width), and fitted to 1/(ρ + aη) + cη. The result is the cells' mean ρ, and the extrapolation is our own. The atoms are at rest, so it leaves out phonons, as well as grain boundaries, surfaces, spin–orbit coupling and localisation beyond the cell.", "structures found by": "Three supercells of different shapes each had 48 Ta and 144 Al sites. In each, 36 random atoms of each element swapped places. The long-range order is 1 less the shares of each element's sites that hold the other, so that 0 is random. Each cell was shaken and relaxed on the learned potential PET-MAD, and PBEsol then relaxed its atoms and its cell. The disorder is frozen in, and wasn't annealed. We didn't calculate whether the crystal would hold so much, or would hold it in this form, so a real film may instead have other defects, clusters or a second phase.", "our tests": "We compared about 680 of our results with about 3 defects for each 100 sites, in PBEsol, with the dilute limit by another method and program, which they needn't match exactly. In hosts with ample carriers, about 530 defects with no spin gave a median of 0.99 times that limit, with four fifths between 0.78 and 1.22 times, and all between 0.3 and 2.5. Another 70 weak scatterers, whose limit is under 5 µΩ·cm, gave 0.8 to 2.3 times, and 34 that were run with spin 0.2 to 1.9. In semimetals and other hosts with few carriers, 46 gave 0.1 to 3.3 times. That leaves out the cases that we call unresolved and ten whose guests lay in another place, and no larger amount was compared. The functionals share these errors, so their spread is no bound on them.", "lab check": "This method narrowly passed its lab check on crystals. r²SCAN (or PBEsol, for three with moments) was off by a factor of 1.32 on average, where our limit for passing is 1.35, against the measured residual resistivities of 21 crystals with 2 to 26% of vacancies or solutes. It gave 0.6 to 1.3 times the measured value, but 3.5 times for one nitride whose perfect crystal is unstable. It put in the right order all ten pairs that differ only in amount, and whose measured values differ by over 20%. None had interstitials or exchanged atoms, and none was of NiAl, TiN, Ru, Mo, Rh or Ir.", "doubts": ["Some of these results are doubtful; see the notes after them."], "results": {"r²SCAN": {"the residual resistivity, in µΩ·cm": 128, "the same from each cell alone, µΩ·cm": [121, 125, 138], "the same from η of 0.2 to 0.6 eV, µΩ·cm": 128, "states at the Fermi level, per eV and atom": 0.44, "the perfect crystal's states there": 0.15, "energy over the perfect crystal, eV per atom": 0.241}, "PBEsol": {"the residual resistivity, in µΩ·cm": 123, "the same from each cell alone, µΩ·cm": [118, 120, 131], "the same from η of 0.2 to 0.6 eV, µΩ·cm": 124, "states at the Fermi level, per eV and atom": 0.48, "the perfect crystal's states there": 0.17, "energy over the perfect crystal, eV per atom": 0.21}, "LDA": {"the residual resistivity, in µΩ·cm": 123, "the same from each cell alone, µΩ·cm": [118, 120, 131], "the same from η of 0.2 to 0.6 eV, µΩ·cm": 123, "states at the Fermi level, per eV and atom": 0.48, "the perfect crystal's states there": 0.16, "energy over the perfect crystal, eV per atom": 0.221}}, "the methods' range, as % of their mean": 4, "each element's rough share of the states at the Fermi level within the atoms' spheres, in r²SCAN, %": {"Ta": 79, "Al": 22}, "the relaxed cells, in PBEsol": {"density, g/cm³": 6.68, "the perfect crystal's density, g/cm³": 6.97, "swelling over the perfect crystal with as many sites, % by volume (unsure by 0.5 points or more)": 4.3, "the largest principal strain of any cell against the perfect crystal, at equal volumes, % (unsure by up to 2 points)": 7.3, "rms move of the atoms from their sites, Å": 0.11, "shortest and typical distance from an atom of the first element to the nearest of the second, Å": {"Ta–Ta": [2.7, 2.82], "Ta–Al": [2.69, 2.77], "Al–Al": [2.68, 2.77]}}, "the first cell": {"vectors, Å": [[-8.072, 8.057, -7.943], [4.006, 12.116, 7.997], [12.145, 4.0, -8.005]], "atoms, Å": [["Al", -4.03, 20.11, 0.04], ["Al", 4.13, 12.11, -11.89], ["Al", -6.03, 8.02, -5.97], ["Al", 4.18, 14.09, -13.95], ["Al", 0.0, 10.08, -9.97], ["Al", 6.04, 4.05, -2.09], ["Al", -2.12, 8.08, -6.05], ["Al", -2.08, 6.13, -3.97], ["Al", 10.07, 10.09, -7.94], ["Al", -0.1, 6.09, -1.97], ["Al", -0.12, 8.08, -3.96], ["Al", 1.87, 8.11, -5.98], ["Al", -0.1, 10.12, -6.03], ["Al", 2.14, 10.05, -11.91], ["Al", 1.96, 10.04, -8.01], ["Al", 4.05, 10.05, -9.9], ["Al", 2.04, 12.06, -9.91], ["Al", -0.01, 4.07, -0.04], ["Al", 4.12, 16.09, -11.86], ["Al", 2.04, 4.11, 1.97], ["Al", 12.16, 10.06, -6.03], ["Al", 1.88, 6.07, -4.0], ["Al", 2.01, 6.09, -0.09], ["Al", 2.08, 8.18, -2.01], ["Al", 4.04, 7.96, -7.95], ["Al", 4.0, 10.15, -6.05], ["Al", 6.09, 10.07, -11.89], ["Al", 6.16, 10.11, -7.9], ["Al", 8.09, 10.08, -9.95], ["Al", 6.08, 12.11, -9.91], ["Al", 4.02, 4.06, -0.17], ["Al", -2.1, 12.12, -6.04], ["Al", 4.03, 6.11, 1.97], ["Al", 5.93, 6.06, -0.16], ["Al", 8.05, 6.01, -2.08], ["Al", 6.02, 7.95, -2.14], ["Al", 8.14, 8.01, -7.85], ["Al", 8.19, 8.02, -4.09], ["Al", 10.18, 8.05, -5.96], ["Al", 8.12, 10.07, -5.87], ["Al", 2.21, 14.1, -11.92], ["Al", 4.14, 14.15, -9.88], ["Al", 2.05, 16.14, -9.91], ["Al", -2.1, 10.05, -4.0], ["Al", 10.08, 14.07, -7.91], ["Al", -0.01, 10.04, -1.91], ["Al", -0.09, 12.11, -3.97], ["Al", 1.96, 12.12, -6.02], ["Al", -0.11, 14.11, -5.95], ["Al", 0.03, 8.09, -0.03], ["Al", 2.02, 8.05, 1.94], ["Al", 0.06, 10.01, 2.02], ["Al", 1.94, 10.11, -4.04], ["Al", 4.02, 10.15, -2.08], ["Al", 1.9, 12.01, -2.0], ["Al", 4.08, 12.17, -7.95], ["Al", 3.99, 12.19, -4.04], ["Al", 6.12, 12.18, -5.94], ["Al", 4.04, 14.2, -6.03], ["Al", 6.17, 14.19, -11.89], ["Al", 6.21, 14.19, -7.88], ["Al", 8.12, 14.1, -9.92], ["Al", 6.08, 18.04, -11.9], ["Al", 6.13, 18.17, -7.93], ["Al", -3.94, 14.09, -1.88], ["Al", 6.07, 20.12, -9.91], ["Al", 4.03, 8.06, -0.09], ["Al", 3.97, 8.07, 4.02], ["Al", 6.05, 8.03, 1.95], ["Al", 4.01, 10.04, 2.02], ["Al", 6.01, 10.16, -4.01], ["Al", 6.11, 10.04, -0.19], ["Al", 8.1, 10.03, -2.1], ["Al", 8.14, 12.13, -7.86], ["Al", 10.11, 12.14, -5.87], ["Al", 0.01, 16.09, -3.89], ["Al", 1.89, 16.06, -6.0], ["Al", 2.03, 18.09, -7.96], ["Al", 10.16, 12.09, -1.95], ["Al", -1.92, 14.04, 0.14], ["Al", -0.02, 14.08, -1.93], ["Al", -2.01, 16.06, -1.93], ["Al", 12.15, 16.12, -3.88], ["Al", 2.03, 12.07, 2.02], ["Al", 0.05, 14.1, 2.04], ["Al", 1.95, 14.06, -3.94], ["Al", 1.97, 14.08, 0.01], ["Al", 3.99, 14.08, -1.97], ["Al", 4.08, 16.12, -7.97], ["Al", 4.03, 16.1, -4.02], ["Al", 4.08, 18.16, -5.94], ["Al", 1.91, 10.1, 4.13], ["Al", 6.09, 22.16, -7.9], ["Al", 4.0, 10.08, 6.0], ["Al", 4.1, 12.05, -0.01], ["Al", 3.98, 12.03, 3.97], ["Al", 6.06, 11.94, 1.97], ["Al", 4.01, 14.04, 1.94], ["Al", 6.09, 14.18, -3.99], ["Al", 6.12, 14.08, 0.01], ["Al", 8.05, 16.16, -3.89], ["Al", 10.21, 16.05, -5.88], ["Al", 8.15, 18.15, -5.89], ["Al", 0.0, 18.11, -2.03], ["Al", 7.98, 12.04, 3.94], ["Al", 10.0, 12.04, 2.01], ["Al", 7.99, 14.08, 1.97], ["Al", 10.21, 14.12, -3.95], ["Al", 12.11, 14.1, -1.92], ["Al", 10.13, 16.14, -1.86], ["Al", 4.04, 20.15, -7.89], ["Al", 4.04, 22.07, -5.98], ["Al", 0.04, 16.12, -0.05], ["Al", 8.16, 8.0, -11.92], ["Al", 1.93, 16.19, 2.04], ["Al", -4.08, 6.06, -5.96], ["Al", 2.06, 18.08, -4.01], ["Al", 3.95, 18.16, -2.0], ["Al", 1.96, 20.19, -2.07], ["Al", 2.01, 14.09, 4.04], ["Al", 10.17, 5.91, -7.99], ["Al", -0.04, 2.01, -2.01], ["Al", -2.04, 4.04, -1.94], ["Al", 3.93, 16.2, 0.05], ["Al", -0.05, 4.03, -3.98], ["Al", 6.1, 18.13, -3.9], ["Al", 1.92, 6.05, -7.95], ["Al", 8.1, 18.09, -1.87], ["Al", 8.1, 20.17, -7.95], ["Al", 10.16, 20.18, -5.92], ["Al", 8.17, 22.12, -5.96], ["Al", 5.94, 14.14, 3.96], ["Al", 2.01, 2.04, -0.1], ["Al", 4.02, 1.93, -2.17], ["Al", 1.99, 4.08, -2.05], ["Al", 8.02, 16.15, 0.07], ["Al", 4.0, 3.93, -4.08], ["Al", 6.07, 3.94, -6.0], ["Al", 10.14, 18.14, -3.95], ["Al", 12.15, 18.08, -1.88], ["Al", 6.15, 7.94, -9.9], ["Al", 12.18, 16.08, 0.06], ["Al", 0.06, 11.97, -11.98], ["Al", 2.14, 12.0, -13.86], ["Ta", 10.09, 14.1, 3.9], ["Ta", -2.08, 10.13, -8.1], ["Ta", -4.1, 8.09, -8.04], ["Ta", -4.12, 8.11, -3.94], ["Ta", -4.12, 10.13, -6.02], ["Ta", -2.09, 8.1, -1.95], ["Ta", -0.09, 8.06, -8.02], ["Ta", 3.96, 6.08, -2.23], ["Ta", 3.96, 8.14, -4.09], ["Ta", 6.03, 8.09, -5.95], ["Ta", -4.0, 12.14, -3.97], ["Ta", 6.12, 5.89, -4.15], ["Ta", 1.99, 14.11, -7.99], ["Ta", -1.97, 12.0, -1.95], ["Ta", -0.02, 12.14, -7.98], ["Ta", 12.21, 12.01, -3.99], ["Ta", 2.09, 10.13, 0.02], ["Ta", 6.19, 16.16, -9.83], ["Ta", 6.01, 12.23, -2.05], ["Ta", 8.09, 12.12, -3.89], ["Ta", 8.14, 14.17, -5.82], ["Ta", 8.0, 8.01, -0.1], ["Ta", -0.04, 18.05, -5.96], ["Ta", 10.24, 10.04, -3.98], ["Ta", 4.06, 18.15, -9.93], ["Ta", -2.09, 14.17, -3.92], ["Ta", 0.02, 12.02, 0.1], ["Ta", 2.15, 16.05, -1.97], ["Ta", 6.1, 16.24, -5.93], ["Ta", 14.2, 16.09, -2.0], ["Ta", 8.14, 14.16, -2.03], ["Ta", 5.94, 16.09, -1.94], ["Ta", 8.23, 16.16, -7.86], ["Ta", -2.09, 18.0, -3.92], ["Ta", -1.99, 18.08, -0.07], ["Ta", 5.91, 12.15, 5.9], ["Ta", 8.08, 12.0, -0.06], ["Ta", 10.04, 14.11, 0.1], ["Ta", 4.04, 20.2, -3.94], ["Ta", 6.15, 20.11, -5.89], ["Ta", 1.9, 18.16, -0.03], ["Ta", 5.92, 16.09, 1.91], ["Ta", -0.07, 6.06, -5.94], ["Ta", 2.05, 7.96, -9.96], ["Ta", 8.16, 20.17, -3.89], ["Ta", 3.88, 6.03, -5.89], ["Ta", 6.15, 5.97, -7.78], ["Ta", 8.32, 5.93, -5.91]]}, "notes_on_the_results": {"doubts": ["A cell changed its shape by 7%, which a film's surroundings might not allow. So it may no longer have the named structure."]}, "run_times": ["relaxations with the learned potential PET-MAD, and not DFT, 4 runs (192 atoms): 25 to 31 s each on 4 vCPUs (Intel Xeon).", "PBEsol relaxation, in VASP, 4 runs (192 atoms): 233 to 909 s each on 32 vCPUs (AMD EPYC).", "r²SCAN single point with optical matrix elements, in VASP, 6 runs (192 atoms): 601 to 1,963 s each on 32 vCPUs (AMD EPYC, Intel Xeon).", "PBEsol single point with optical matrix elements, in VASP, 6 runs (192 atoms): 371 to 1,125 s each on 32 vCPUs (AMD EPYC, Intel Xeon).", "LDA single point with optical matrix elements, in VASP, 6 runs (192 atoms): 420 to 1,087 s each on 32 vCPUs (AMD EPYC, Intel Xeon)."]}